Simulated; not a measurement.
{"formula": "RbNd2CuS4", "space_group": "Cmcm", "property": "shifts of the vibrations at Γ with pressure", "method": {"name": "harmonic modes at Γ, from force constants by perturbation theory in r²SCAN, in cells with 2% less and more volume, with the shape and atoms relaxed", "program": "Our DFT code, with our own scripts for the modes and their slopes", "known_error": "In our tests on 14 insulators without moments, half of 62 measured slopes, all under 10 cm⁻¹ per GPa, were met within 0.4, and nine in ten within 1.1."}, "notes": ["A Grüneisen parameter is −d ln ν/d ln V, and a slope is that times the frequency over the bulk modulus, both at zero pressure and 0 K.", "Under 50 cm⁻¹ neither a Grüneisen parameter nor a slope counts as a value, since a small error in the forces can change them much.", "In our tests, two codes' Grüneisen parameters differed by up to 0.15 for lines above 170 cm⁻¹, and mostly by up to 0.4 for those from 90 to 150, and none under 90 was compared. For a line near 90 cm⁻¹ that pressure softens fast, they were −5.9 and −4.4.", "Polar modes are taken at their transverse frequencies.", "Our tests of these vibrations against measurement had no crystal with a partly filled 4f shell in the core.", "The remaining notes are on the crystal's structure and ground state.", "Nd is calculated as trivalent, with its 4f electrons held in the core, so their moment and levels are left out. Its PAW file is pslibrary's, regenerated with an added f projector that was set by agreement with VASP.", "r²SCAN puts Cu's and Ag's filled d levels too high, so such a compound's gap is typically 0.6 to 1.1 eV too narrow, and can close."], "structure": {"cell": {"a": 4.088, "b": 14.112, "c": 14.05}, "sites": [["Rb", "4c", 0, 0.1054, 0.25], ["Nd", "8f", 0, 0.3653, 0.0612], ["Cu", "4c", 0, 0.8347, 0.25], ["S", "4a", 0, 0, 0], ["S", "4c", 0, 0.4234, 0.25], ["S", "8f", 0, 0.2606, 0.6135]], "relaxed_in": "r²SCAN", "starting_structure": "a measured one from the Crystallography Open Database"}, "values": {"highest_mode_slope_cm-1_per_GPa": 5.7, "highest_mode_gruneisen_parameter": 0.94, "least_gruneisen_parameter_of_modes_from_50_cm-1": 0.2, "modes": [{"frequency_cm-1": 39, "symmetry": "B1u", "allowed_in": "infrared", "gruneisen_parameter": null, "slope_cm-1_per_GPa": null, "kinetic_energy_and_motion": "Nd 60%, S 23%"}, {"frequency_cm-1": 47, "symmetry": "Au", "allowed_in": "neither Raman nor infrared", "gruneisen_parameter": null, "slope_cm-1_per_GPa": null, "kinetic_energy_and_motion": "Nd 82%, S 18%"}, {"frequency_cm-1": 56, "symmetry": "B1g", "allowed_in": "Raman", "gruneisen_parameter": 1.5, "slope_cm-1_per_GPa": 1.6, "kinetic_energy_and_motion": "Rb 38%, Cu 34%, Nd 16%"}, {"frequency_cm-1": 68, "symmetry": "Ag", "allowed_in": "Raman", "gruneisen_parameter": 2.0, "slope_cm-1_per_GPa": 2.6, "kinetic_energy_and_motion": "Rb 57%, Cu 26%"}, {"frequency_cm-1": 68, "symmetry": "B3g", "allowed_in": "Raman", "gruneisen_parameter": 2.2, "slope_cm-1_per_GPa": 2.8, "kinetic_energy_and_motion": "Rb 91%"}, {"frequency_cm-1": 71, "symmetry": "B3u", "allowed_in": "infrared", "gruneisen_parameter": 2.0, "slope_cm-1_per_GPa": 2.7, "kinetic_energy_and_motion": "Cu 54%, Nd 26%"}, {"frequency_cm-1": 76, "symmetry": "B1u", "allowed_in": "infrared", "gruneisen_parameter": 2.7, "slope_cm-1_per_GPa": 3.9, "kinetic_energy_and_motion": "Rb 66%, Nd 24%"}, {"frequency_cm-1": 77, "symmetry": "B1g", "allowed_in": "Raman", "gruneisen_parameter": 2.6, "slope_cm-1_per_GPa": 3.7, "kinetic_energy_and_motion": "Cu 45%, Nd 45%"}, {"frequency_cm-1": 77, "symmetry": "B2g", "allowed_in": "Raman", "gruneisen_parameter": 2.1, "slope_cm-1_per_GPa": 3.0, "kinetic_energy_and_motion": "Nd 94%"}, {"frequency_cm-1": 82, "symmetry": "B3u", "allowed_in": "infrared", "gruneisen_parameter": 3.1, "slope_cm-1_per_GPa": 4.8, "kinetic_energy_and_motion": "Rb 71%, Cu 25%"}, {"frequency_cm-1": 84, "symmetry": "B1g", "allowed_in": "Raman", "gruneisen_parameter": 2.9, "slope_cm-1_per_GPa": 4.6, "kinetic_energy_and_motion": "Rb 56%, Nd 32%"}, {"frequency_cm-1": 85, "symmetry": "B2u", "allowed_in": "infrared", "gruneisen_parameter": 1.4, "slope_cm-1_per_GPa": 2.2, "kinetic_energy_and_motion": "Nd 35%, Cu 31%, Rb 21%"}, {"frequency_cm-1": 89, "symmetry": "B3g", "allowed_in": "Raman", "gruneisen_parameter": 1.5, "slope_cm-1_per_GPa": 2.6, "kinetic_energy_and_motion": "Nd 83%"}, {"frequency_cm-1": 95, "symmetry": "B2u", "allowed_in": "infrared", "gruneisen_parameter": 1.6, "slope_cm-1_per_GPa": 2.9, "kinetic_energy_and_motion": "S 35%, Nd 33%, Rb 29%"}, {"frequency_cm-1": 102, "symmetry": "Ag", "allowed_in": "Raman", "gruneisen_parameter": 2.1, "slope_cm-1_per_GPa": 4.0, "kinetic_energy_and_motion": "Cu 55%, Rb 23%, Nd 18%"}, {"frequency_cm-1": 109, "symmetry": "B2u", "allowed_in": "infrared", "gruneisen_parameter": 2.0, "slope_cm-1_per_GPa": 4.1, "kinetic_energy_and_motion": "Rb 34%, Cu 31%, S 25%"}, {"frequency_cm-1": 115, "symmetry": "B3g", "allowed_in": "Raman", "gruneisen_parameter": 1.7, "slope_cm-1_per_GPa": 3.7, "kinetic_energy_and_motion": "Cu 90%"}, {"frequency_cm-1": 118, "symmetry": "B1u", "allowed_in": "infrared", "gruneisen_parameter": 0.2, "slope_cm-1_per_GPa": 0.5, "kinetic_energy_and_motion": "S 72%, Cu 24%"}, {"frequency_cm-1": 121, "symmetry": "B1u", "allowed_in": "infrared", "gruneisen_parameter": 1.4, "slope_cm-1_per_GPa": 3.3, "kinetic_energy_and_motion": "Cu 50%, Nd 31%, S 16%"}, {"frequency_cm-1": 122, "symmetry": "Ag", "allowed_in": "Raman", "gruneisen_parameter": 1.6, "slope_cm-1_per_GPa": 3.6, "kinetic_energy_and_motion": "Nd 80%"}, {"frequency_cm-1": 130, "symmetry": "B2u", "allowed_in": "infrared", "gruneisen_parameter": 0.7, "slope_cm-1_per_GPa": 1.8, "kinetic_energy_and_motion": "S 55%, Nd 36%"}, {"frequency_cm-1": 134, "symmetry": "B3g", "allowed_in": "Raman", "gruneisen_parameter": 1.1, "slope_cm-1_per_GPa": 2.9, "kinetic_energy_and_motion": "Nd 82%, S 16%"}, {"frequency_cm-1": 138, "symmetry": "Ag", "allowed_in": "Raman", "gruneisen_parameter": 1.5, "slope_cm-1_per_GPa": 4.0, "kinetic_energy_and_motion": "Nd 75%"}, {"frequency_cm-1": 178, "symmetry": "B3u", "allowed_in": "infrared", "gruneisen_parameter": 2.63, "slope_cm-1_per_GPa": 8.9, "kinetic_energy_and_motion": "S 80%, Nd 17%"}, {"frequency_cm-1": 180, "symmetry": "Au", "allowed_in": "neither Raman nor infrared", "gruneisen_parameter": 2.68, "slope_cm-1_per_GPa": 9.1, "kinetic_energy_and_motion": "S 84%, Nd 16%"}, {"frequency_cm-1": 200, "symmetry": "B1g", "allowed_in": "Raman", "gruneisen_parameter": 1.69, "slope_cm-1_per_GPa": 6.4, "kinetic_energy_and_motion": "S 87%; stretches Cu–S"}, {"frequency_cm-1": 205, "symmetry": "B3u", "allowed_in": "infrared", "gruneisen_parameter": 1.98, "slope_cm-1_per_GPa": 7.7, "kinetic_energy_and_motion": "S 93%; stretches Cu–S"}, {"frequency_cm-1": 209, "symmetry": "B2u", "allowed_in": "infrared", "gruneisen_parameter": 1.93, "slope_cm-1_per_GPa": 7.6, "kinetic_energy_and_motion": "S 76%"}, {"frequency_cm-1": 210, "symmetry": "B1u", "allowed_in": "infrared", "gruneisen_parameter": 1.61, "slope_cm-1_per_GPa": 6.4, "kinetic_energy_and_motion": "S 78%, Nd 22%"}, {"frequency_cm-1": 220, "symmetry": "B2g", "allowed_in": "Raman", "gruneisen_parameter": 0.7, "slope_cm-1_per_GPa": 2.9, "kinetic_energy_and_motion": "S 94%"}, {"frequency_cm-1": 220, "symmetry": "Au", "allowed_in": "neither Raman nor infrared", "gruneisen_parameter": 1.1, "slope_cm-1_per_GPa": 4.6, "kinetic_energy_and_motion": "S 98%"}, {"frequency_cm-1": 224, "symmetry": "Ag", "allowed_in": "Raman", "gruneisen_parameter": 1.59, "slope_cm-1_per_GPa": 6.7, "kinetic_energy_and_motion": "S 80%; stretches Cu–S"}, {"frequency_cm-1": 227, "symmetry": "B3u", "allowed_in": "infrared", "gruneisen_parameter": 1.07, "slope_cm-1_per_GPa": 4.6, "kinetic_energy_and_motion": "S 97%"}, {"frequency_cm-1": 230, "symmetry": "B1g", "allowed_in": "Raman", "gruneisen_parameter": 0.93, "slope_cm-1_per_GPa": 4.0, "kinetic_energy_and_motion": "S 95%"}, {"frequency_cm-1": 233, "symmetry": "B1u", "allowed_in": "infrared", "gruneisen_parameter": 2.1, "slope_cm-1_per_GPa": 9.3, "kinetic_energy_and_motion": "S 84%; stretches Cu–S"}, {"frequency_cm-1": 236, "symmetry": "B3g", "allowed_in": "Raman", "gruneisen_parameter": 1.08, "slope_cm-1_per_GPa": 4.8, "kinetic_energy_and_motion": "S 83%, Nd 16%"}, {"frequency_cm-1": 243, "symmetry": "B2u", "allowed_in": "infrared", "gruneisen_parameter": 1.44, "slope_cm-1_per_GPa": 6.6, "kinetic_energy_and_motion": "S 86%"}, {"frequency_cm-1": 250, "symmetry": "Ag", "allowed_in": "Raman", "gruneisen_parameter": 1.0, "slope_cm-1_per_GPa": 4.7, "kinetic_energy_and_motion": "S 88%"}, {"frequency_cm-1": 252, "symmetry": "B1u", "allowed_in": "infrared", "gruneisen_parameter": 1.35, "slope_cm-1_per_GPa": 6.4, "kinetic_energy_and_motion": "S 98%"}, {"frequency_cm-1": 263, "symmetry": "B2u", "allowed_in": "infrared", "gruneisen_parameter": 1.08, "slope_cm-1_per_GPa": 5.4, "kinetic_energy_and_motion": "S 94%"}, {"frequency_cm-1": 280, "symmetry": "B3g", "allowed_in": "Raman", "gruneisen_parameter": 1.42, "slope_cm-1_per_GPa": 7.5, "kinetic_energy_and_motion": "S 94%; stretches Cu–S"}, {"frequency_cm-1": 295, "symmetry": "Ag", "allowed_in": "Raman", "gruneisen_parameter": 1.33, "slope_cm-1_per_GPa": 7.4, "kinetic_energy_and_motion": "S 98%; stretches Cu–S"}, {"frequency_cm-1": 315, "symmetry": "B2u", "allowed_in": "infrared", "gruneisen_parameter": 1.26, "slope_cm-1_per_GPa": 7.5, "kinetic_energy_and_motion": "S 93%; stretches Cu–S"}, {"frequency_cm-1": 316, "symmetry": "B3g", "allowed_in": "Raman", "gruneisen_parameter": 0.82, "slope_cm-1_per_GPa": 4.9, "kinetic_energy_and_motion": "S 93%"}, {"frequency_cm-1": 321, "symmetry": "B1u", "allowed_in": "infrared", "gruneisen_parameter": 0.94, "slope_cm-1_per_GPa": 5.7, "kinetic_energy_and_motion": "S 98%"}], "bulk_modulus_GPa": 53, "percent_change_of_axes_for_1_percent_of_volume": {"a": 0.3, "b": 0.38, "c": 0.31}}, "ground_state": {"method": "r²SCAN", "program": "our DFT code", "energy_above_hull_meV_per_atom": 0, "magnetic_order_without_4f_moments": "none"}, "notes_on_the_results": {"notes": ["A separate calculation of its harmonic spectrum, by frozen waves, found no imaginary mode at its own wavevectors."]}, "run_times": {"this_property": ["Our DFT code, r²SCAN relaxation in a fixed cell, 6 runs (16 atoms, 96 k-points): from 18 s (3 steps) to 21 s (4 steps) on 16 vCPUs (AMD EPYC), summing to 2.0 min.", "Our DFT code, r²SCAN DFPT Γ-point phonons with their ground state, 4 runs (16 atoms): from 13 min (80 k-points) to 49 min (240 k-points) on 16 vCPUs (Intel Xeon), summing to 2.4 h.", "Together these used 39 vCPU-hours."]}}